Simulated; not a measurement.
{"formula": "VFeRh2", "space_group": "I4/mmm", "property": "plasma frequency and Fermi velocity", "method": {"name": "r²SCAN", "program": "The DFT code and BoltzTraP2 26.3.1", "known_error": "In our tests on 28 metals, its plasma frequencies missed the measured ones by 13% in the median and were mostly too high, most of all in the magnets Fe and FeSn, at 1.7 and 2.6 times the measured."}, "notes": ["BoltzTraP2 interpolated the bands from 450 irreducible k-points. The sums over the Fermi surface are at 300 K, without spin–orbit coupling. The plasma frequency is Drude's, unscreened. All electrons are taken to have one mean free path λ, which isn't calculated. Correlations that make electrons heavier are left out.", "These are the figures of the magnetic order that is given, and can change much with that order.", "The remaining notes are on the crystal's structure and ground state.", "r²SCAN puts the magnetic metals Cr, Fe and Co too low in energy beside many of their compounds, so one that has been made can seem unstable, most of all where that element is among its competing phases.", "r²SCAN can give a metal moments that are too large, or that the real one lacks, and can choose the wrong order."], "values": {"plasma_frequency_eV": 4.8, "rms_fermi_velocity_1e5_m_per_s": 3.76, "resistivity_times_mean_free_path_1e-16_ohm_m2": 8.61, "lowest_plasma_frequency_eV": 4.73, "highest_plasma_frequency_eV": 4.93, "resistivity_times_mean_free_path_along_best_axis_1e-16_ohm_m2": 8.21, "resistivity_times_mean_free_path_along_worst_axis_1e-16_ohm_m2": 8.82}, "structure": {"cell": {"a": 3.881, "c": 7.046}, "sites": [["V", "2a", 0, 0, 0], ["Fe", "2b", 0, 0, 0.5], ["Rh", "4d", 0, 0.5, 0.25]], "relaxed_in": "r²SCAN", "starting_structure": "a calculated one from the Alexandria database"}, "ground_state": {"method": "r²SCAN", "program": "dft", "energy_above_hull_meV_per_atom": 21, "magnetic_order": "antiferromagnetic"}, "notes_on_the_results": {"notes": ["The plasma frequency is 4.73 eV in the ab plane and 4.93 along c, with a root mean square of 4.80. On their own k-mesh, these sums have 0.83 states per eV and atom at the Fermi level.", "The resistivity times λ is 8.82 × 10⁻¹⁶ Ω m² in the ab plane and 8.21 along c, with a harmonic mean of 8.61."]}, "run_times": {"this_property": ["r²SCAN single point with band energies, 5 runs (8 atoms, 1,944 k-points, spin-polarised): from 25 s (bands at 84 k-points) to 1.8 min (bands at 320 k-points) on 16 vCPUs (Intel Xeon), summing to 4.4 min.", "BoltzTraP2, band interpolation and Boltzmann transport, 3 runs (8 atoms, 20 bands): from 6 s (84 irreducible k-points) to 8 s (450 irreducible k-points) on 4 vCPUs (AMD EPYC), summing to 21 s.", "Together these used 71 vCPU-minutes."]}}